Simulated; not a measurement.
{"formula": "YMnW2O8", "space_group": "P-1", "property": "Bader charges", "method": {"name": "r²SCAN+U (U = 1.7 eV on Mn and 3 eV on W), with Bader's analysis of the density", "program": "our DFT code", "known_error": "In our tests on over 100 crystals, our DFT code's and VASP's mean charges of an element differed by 0.01 e in the median, and by about 0.3 e at most, in perchlorates, where our DFT code's match a calculation with all the electrons."}, "notes": ["Sites are numbered by element in the order of the structure's list, and are given only where an element's atoms differ by 0.05 e or more.", "A Bader charge is not an oxidation state: in a salt it's usually smaller, and in an alloy it also counts how the atoms share the space.", "Our own script averages the atoms' charges, and gives any maximum of the density on a bond between two like atoms of a non-metal or metalloid to those atoms.", "The values leave out spin–orbit coupling.", "The remaining notes are on the crystal's structure and ground state.", "The gap in r²SCAN+U may be too narrow, but a U on Mo or W can also open a gap in a crystal that is really a metal.", "The magnetic orders were compared without spin–orbit coupling, which is strong on W, and can change which is lowest.", "r²SCAN+U can choose the wrong magnetic order, or give one to a crystal that really has none."], "caution": "The crystal's structure or ground state is in some doubt; see the notes after the results.", "structure": {"cell": {"a": 5.066, "b": 5.728, "c": 10.085, "alpha": 91.88, "beta": 94.62, "gamma": 91.03}, "sites": [["Y", "2i", 0.2226, 0.2945, 0.2383], ["Mn", "2i", 0.2521, 0.2848, 0.7647], ["W", "2i", 0.2493, 0.8168, 0.0091], ["W", "2i", 0.2512, 0.8185, 0.4961], ["O", "2i", 0.0258, 0.0561, 0.8808], ["O", "2i", 0.0429, 0.1036, 0.4028], ["O", "2i", 0.0876, 0.6241, 0.3716], ["O", "2i", 0.1329, 0.5865, 0.8788], ["O", "2i", 0.3789, 0.6238, 0.1425], ["O", "2i", 0.4025, 0.6289, 0.6142], ["O", "2i", 0.4599, 0.1066, 0.1006], ["O", "2i", 0.4621, 0.0986, 0.6067]], "relaxed_in": "r²SCAN+U (U = 1.7 eV on Mn and 3 eV on W)", "starting_structure": "a calculated one from the Materials Project"}, "values": {"mean_charges_e": {"Y": 2.3, "Mn": 1.6, "W": 3.0, "O": -1.24}, "charges_of_unlike_sites_e": {"W1": 2.84, "W2": 3.16, "O1": -1.31, "O2": -1.27, "O3": -1.16, "O4": -1.26, "O5": -1.24, "O6": -1.12, "O7": -1.28, "O8": -1.25}, "mean_basin_volumes_Å3": {"Y": 12.2, "Mn": 10.4, "W": 9.5, "O": 13.0}}, "ground_state": {"method": "r²SCAN+U", "program": "our DFT code", "energy_above_hull_meV_per_atom": 31, "magnetic_order": "antiferromagnetic"}, "notes_on_the_results": {"notes": ["The remaining notes are on the crystal's structure and ground state.", "In rougher runs, whose k-points may differ, another magnetic order has nearly the lowest one's energy, and a gap in r²SCAN+U that is about 0.3 eV narrower.", "A U works against bonds between atoms of Mo or W, and favours moments in their place: in our tests with r²SCAN, it removed the pairs of MoO₂'s measured structure, and took the real La₂Mo₂O₇ from 9 to 67 meV per atom above the hull. Here such atoms have moments and lie near enough to bond, so those moments, the structure and any gap may be false, and the crystal may seem more stable than it is."]}, "run_times": {"this_property": ["Our DFT code, r²SCAN+U single point with Bader charges (48 atoms, 80 k-points, spin-polarised): 3.4 min on 16 vCPUs (AMD EPYC)."]}}